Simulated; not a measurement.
{"formula": "V3O4F2", "space_group": "C2/m", "property": "refractive index and optical absorption", "method": {"name": "r²SCAN+U by independent particles, moved to HSE06's gap, without excitons, local fields, phonons or spin–orbit coupling", "program": "dft", "known_error": "We have no test on magnets, and in our tests on 54 other crystals with direct gaps over 1.2 eV, it missed the refractive index measured below the gap by 3% on average."}, "notes": ["HSE06 can hold up moments and open a false gap in a compound that is really a metal, as many with one d electron or a mixed valence are.", "The onsets share the error of HSE06's gap. In our tests on seven magnetic oxides of Ti or V, HSE06's gap was 0.9 to 2.2 eV wider than the measured one.", "Coordinates of k are in the reciprocal axes of the conventional cell.", "The remaining notes are on the crystal's structure and ground state.", "In our tests on oxides, the gap in r²SCAN with a U missed measured ones by 0.5 eV on average, and was about as often too wide as too narrow.", "r²SCAN+U can choose the wrong magnetic order, or give one to a crystal that really has none."], "caution": "Some of these results are doubtful; see the notes after them.", "values": {"refractive_index_at_long_wavelengths": 2.37, "electronic_permittivity": 5.6, "refractive_index_at_589_nm": 3.1, "refractive_index_at_589_nm_by_polarisation": {"nearly perpendicular to the bc plane": 2.51, "at 9° from c": 2.77, "along b": 3.84}, "birefringence_at_long_wavelengths": 0.472, "birefringence_at_589_nm": 1.333, "abbe_number": null, "onset_of_direct_absorption_at_1_per_μm_eV": 2.03, "onset_above_band_gap_eV": 0.17, "onset_of_direct_absorption_at_10_per_μm_eV": 2.2, "direct_absorption_at_589_nm_per_μm": 4.3, "efficiency_of_an_ideal_solar_cell_0.5_μm_thick_by_direct_absorption_percent": 20.1}, "structure": {"cell": {"a": 6.848, "b": 6.323, "c": 8.885, "beta": 90.25}, "sites": [["V", "2a", 0, 0, 0], ["V", "2d", 0, 0.5, 0.5], ["V", "4i", 0.0001, 0, 0.3251], ["V", "4i", 0.452, 0, 0.1653], ["O", "4g", 0, 0.3072, 0], ["O", "4i", 0.1981, 0, 0.165], ["O", "8j", 0.0039, 0.3021, 0.6693], ["F", "4i", 0.1952, 0, 0.4994], ["F", "4i", 0.2041, 0, 0.8358]], "relaxed_in": "r²SCAN+U (U = 1 eV on V)", "starting_structure": "a calculated one from the Materials Project"}, "ground_state": {"method": "r²SCAN+U", "program": "dft", "energy_above_hull_meV_per_atom": 26, "magnetic_order": "ferrimagnetic", "kind_of_order_is_decided_in_this_method": false}, "notes_on_the_results": {"notes": ["Every transition is moved up by 1.32 eV, which makes the least direct gap 2.00 eV, as in HSE06. The band gap in HSE06 is 1.86 eV, and without phonons nothing is absorbed between the two.", "The transition across r²SCAN+U's least direct gap, at the zone-boundary point k = (0.5, 0.5, −0.5), is weak: its Kane energy 2|p|²/m is 0.01 eV, as a mean over polarisations. No transition at that point up to 3.0 eV higher has a mean Kane energy of 1 eV.", "The polarisations' onsets lie close together: their spread, from where one reaches 1 per μm to where all do, is 0.04 eV.", "Up to 9 eV, the mean ε₂, smoothed by 0.1 eV, has peaks of 4.9 at 2.4 eV, 4.2 at 5.7 eV and 4.0 at 6.3 eV.", "Light of 589 nm lies above the direct gap, so the index there is the real part of a complex one, which we haven't tested and which can change fast with the wavelength. The mean index doesn't rise from 656 nm to 486, where it is 2.74 and 2.46, so it has no Abbe number.", "Sunlight (AM1.5G) offers 18.0 mA/cm² above the band gap of 1.86 eV, of which a film 500 nm thick on a mirror, with no reflection at its front, absorbs 14.0 by direct transitions. With only the radiative loss of a perfect absorber with that gap, a film's efficiency would be 20.1%. That is as uncertain as the absorption near the edge.", "The shift exceeds the gap that it corrects, so the strength of the absorption near the edge is uncertain. Where that absorption is strong, the index is uncertain too, even at long wavelengths. In a magnet one shift for all transitions is crude, and those within an ion's own shell, which colour many such crystals, are missing.", "The remaining notes are on the crystal's structure and ground state.", "Another structure of this formula, one from the Materials Project in space group Pmn2_1, lies 25 meV per atom below the crystal.", "The magnetic order is undecided, since the lowest states are too close to rank with confidence.", "The gap depends on the order: in r²SCAN+U and on the same k-points, another state, with a net moment of 5.0 μB per formula unit, has a gap that is 0.06 eV narrower."]}, "run_times": {"this_property": ["HSE06 single point with band energies (18 atoms, 48 k-points, bands at 6 k-points, spin-polarised): 40 s on 16 vCPUs (AMD EPYC).", "r²SCAN+U single point with independent-particle optics (18 atoms, 192 k-points, 48-point k-mesh for the optics, 156 bands, k·p interpolation between the k-points, spin-polarised): 29 s on 16 vCPUs (AMD EPYC).", "r²SCAN+U single point with independent-particle optics (18 atoms, 192 k-points, 1 k-point for the optics, 53 empty bands, spin-polarised): 90 s on 16 vCPUs (Intel Xeon).", "Together these used 42 vCPU-minutes."]}}